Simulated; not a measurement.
{"formula": "K2Li2ThO4", "space_group": "C2/m", "property": "refractive index and optical absorption", "method": {"name": "r²SCAN by independent particles, moved to HSE06's gap, without excitons, local fields, phonons or spin–orbit coupling", "program": "dft", "known_error": "In our tests on 54 crystals with direct gaps over 1.2 eV, it missed the refractive index measured below the gap by 3% on average, while Abbe numbers were about a quarter too high, and absorption near the edge was often only half the measured."}, "notes": ["The remaining notes are on the crystal's structure and ground state.", "The gap in r²SCAN is typically 20 to 30% too narrow, by our tests.", "With spin–orbit coupling a gap in r²SCAN is usually too narrow, so it needn't be nearer the real one than the gap without."], "caution": "Some of these results are doubtful; see the notes after them.", "values": {"refractive_index_at_long_wavelengths": 1.75, "electronic_permittivity": 3.06, "refractive_index_at_589_nm": 1.78, "refractive_index_at_589_nm_by_polarisation": {"nearly perpendicular to the ab plane": 1.74, "at 5° from a": 1.78, "along b": 1.8}, "birefringence_at_long_wavelengths": 0.051, "birefringence_at_589_nm": 0.055, "abbe_number": 43, "onset_of_direct_absorption_at_1_per_μm_eV": 5.63, "onset_above_band_gap_eV": 0.54, "onset_of_direct_absorption_at_10_per_μm_eV": 6.45, "direct_absorption_at_589_nm_per_μm": 0, "efficiency_of_an_ideal_solar_cell_0.5_μm_thick_by_direct_absorption_percent": 0.0}, "structure": {"cell": {"a": 12.683, "b": 3.586, "c": 6.644, "beta": 114.43}, "sites": [["K", "4i", 0.141, 0, 0.5798], ["Li", "4i", 0.3167, 0, 0.0248], ["Th", "2a", 0, 0, 0], ["O", "4i", 0.1985, 0, 0.132], ["O", "4i", 0.4857, 0, 0.216]], "relaxed_in": "r²SCAN", "starting_structure": "a calculated one from the Alexandria database"}, "ground_state": {"method": "r²SCAN", "program": "dft", "energy_above_hull_meV_per_atom": 49, "magnetic_order": "none"}, "notes_on_the_results": {"notes": ["Every transition is moved up by 0.87 eV, which makes the least direct gap 5.26 eV, as in HSE06. The band gap in HSE06 is 5.09 eV, and without phonons nothing is absorbed between the two.", "The transition across r²SCAN's least direct gap, at Γ, is weak: its Kane energy 2|p|²/m is 0.57 eV, as a mean over polarisations. The first transition at that point whose mean Kane energy is 1 eV or more lies 0.56 eV higher.", "Direct absorption that is under 1 per μm, but can still matter in a thick piece, begins at the least direct gap of 5.26 eV.", "Some polarisation reaches 1 per μm at 5.29 eV, and at 5.84 eV all of them do, a spread of 0.54 eV. The first polarisation lies at 11° from a and the last along b, 90° apart.", "Up to 12 eV, the mean ε₂, smoothed by 0.1 eV, has a peak of 5.1 at 8.6 eV.", "Spin–orbit coupling, which is left out, narrows the least direct gap by 0.11 eV, and may move the onsets by as much.", "The onsets share the error of HSE06's gap. In our tests on crystals other than halides to which it gave 4 to 6 eV, HSE06 missed 14 measured band gaps by 0.4 eV on average, nearly always too narrow, and 28 edges of absorption by as much, either way.", "The remaining notes are on the crystal's structure and ground state.", "Started from a learned potential's guess instead, DFT relaxes the crystal into another form, with space group C2/m and 15.94 Å³ per atom, which is 6 meV per atom lower, and which the energy above the hull doesn't count."]}, "run_times": {"this_property": ["HSE06 single point with band energies (9 atoms, 48 k-points, bands at 4 k-points): 10 s on 16 vCPUs (Intel Xeon).", "r²SCAN single point with independent-particle optics (9 atoms, 135 k-points, 72 bands, k·p interpolation between the k-points): 49 s on 4 vCPUs (Intel Xeon).", "r²SCAN single point with independent-particle optics (9 atoms, 135 k-points, 1 k-point for the optics, 29 empty bands): 21 s on 4 vCPUs (Intel Xeon).", "Together these used 7.3 vCPU-minutes."]}}